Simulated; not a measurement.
{"formula": "Ca10Al6Si13N30", "space_group": "P1", "property": "Bader charges", "method": {"name": "r²SCAN, with Bader's analysis of the density", "program": "our DFT code", "known_error": "In our tests on over 100 crystals, our DFT code's and VASP's mean charges of an element differed by 0.01 e in the median, and by about 0.3 e at most, in perchlorates, where our DFT code's match a calculation with all the electrons."}, "notes": ["Sites are numbered by element in the order of the structure's list, and are given only where an element's atoms differ by 0.05 e or more.", "A Bader charge is not an oxidation state: in a salt it's usually smaller, and in an alloy it also counts how the atoms share the space.", "Our own script averages the atoms' charges, and gives any maximum of the density on a bond between two like atoms of a non-metal or metalloid to those atoms.", "The remaining notes are on the crystal's structure and ground state.", "The gap in r²SCAN is typically 20 to 30% too narrow, by our tests."], "structure": {"cell": {"a": 5.025, "b": 5.619, "c": 24.46, "alpha": 84.85, "beta": 89.87, "gamma": 90.02}, "sites": [["Ca", "1a", 0, 0, 0], ["Ca", "1a", 0.0052, 0.1808, 0.6017], ["Ca", "1a", 0.0013, 0.7305, 0.3729], ["Ca", "1a", 0.4627, 0.0035, 0.2176], ["Ca", "1a", 0.504, 0.2263, 0.8038], ["Ca", "1a", 0.5022, 0.6344, 0.0114], ["Ca", "1a", 0.5102, 0.8162, 0.6018], ["Ca", "1a", 0.4942, 0.3952, 0.3962], ["Ca", "1a", 0.9844, 0.4304, 0.2159], ["Ca", "1a", 1.0006, 0.6101, 0.8048], ["Al", "1a", 0.0319, 0.0472, 0.8743], ["Al", "1a", 0.5303, 0.7881, 0.7336], ["Al", "1a", 0.5253, 0.1208, 0.076], ["Al", "1a", 0.5331, 0.3172, 0.6716], ["Al", "1a", 0.5332, 0.7241, 0.8772], ["Al", "1a", 0.528, 0.8916, 0.4711], ["Si", "1a", 0.0191, 0.9275, 0.1348], ["Si", "1a", 0.0296, 0.5126, 0.9386], ["Si", "1a", 0.0273, 0.4359, 0.077], ["Si", "1a", 0.04, 0.1071, 0.7321], ["Si", "1a", 0.0415, 0.6285, 0.6716], ["Si", "1a", 0.0331, 0.6798, 0.5321], ["Si", "1a", 0.0338, 0.2016, 0.4719], ["Si", "1a", 0.4908, 0.9509, 0.3344], ["Si", "1a", 0.497, 0.4998, 0.2795], ["Si", "1a", 0.5169, 0.5961, 0.1392], ["Si", "1a", 0.5252, 0.2023, 0.9362], ["Si", "1a", 0.528, 0.3683, 0.5325], ["Si", "1a", 0.9773, 0.2507, 0.3345], ["N", "1a", -0.007, 0.303, 0.4057], ["N", "1a", 0.3151, 0.2385, 0.3122], ["N", "1a", 0.3433, 0.7444, 0.2981], ["N", "1a", 0.3644, 0.8722, 0.12], ["N", "1a", 0.3765, 0.6049, 0.6832], ["N", "1a", 0.3754, 0.0878, 0.7185], ["N", "1a", 0.3708, 0.4848, 0.9257], ["N", "1a", 0.3667, 0.4082, 0.0943], ["N", "1a", 0.3753, 0.6486, 0.5207], ["N", "1a", 0.3731, 0.1828, 0.4897], ["N", "1a", 0.3938, 0.0238, 0.8896], ["N", "1a", 0.4548, 0.8381, 0.4021], ["N", "1a", 0.4871, 0.0718, 0.002], ["N", "1a", 0.4887, 0.4892, 0.2071], ["N", "1a", 0.5034, 0.6554, 0.8049], ["N", "1a", 0.5083, 0.2462, 0.599], ["N", "1a", 0.8064, 0.014, 0.3204], ["N", "1a", 0.8089, 0.489, 0.3058], ["N", "1a", 0.8673, 0.2545, 0.9208], ["N", "1a", 0.8608, 0.636, 0.1182], ["N", "1a", 0.8759, 0.4093, 0.5156], ["N", "1a", 0.8965, 0.836, 0.7127], ["N", "1a", 0.8995, 0.3442, 0.6884], ["N", "1a", 0.8962, 0.7449, 0.8968], ["N", "1a", 0.8984, 0.1472, 0.0831], ["N", "1a", 0.8908, 0.922, 0.4938], ["N", "1a", 0.9626, 0.0135, 0.1959], ["N", "1a", 0.9865, 0.1507, 0.8001], ["N", "1a", 0.9894, 0.724, 0.6018], ["N", "1a", 0.9958, 0.5585, 0.0083]], "relaxed_in": "r²SCAN", "starting_structure": "a calculated one from the Materials Project"}, "values": {"mean_charges_e": {"Ca": 1.5, "Al": 2.49, "Si": 3.16, "N": -2.37}, "charges_of_unlike_sites_e": {"Ca1": 1.49, "Ca2": 1.51, "Ca3": 1.48, "Ca4": 1.53, "Ca5": 1.49, "Ca6": 1.5, "Ca7": 1.49, "Ca8": 1.49, "Ca9": 1.53, "Ca10": 1.51, "Si1": 3.09, "Si2": 3.17, "Si3": 3.15, "Si4": 3.16, "Si5": 3.17, "Si6": 3.16, "Si7": 3.16, "Si8": 3.15, "Si9": 3.16, "Si10": 3.16, "Si11": 3.17, "Si12": 3.17, "Si13": 3.17, "N1": -2.33, "N2": -2.37, "N3": -2.31, "N4": -2.41, "N5": -2.41, "N6": -2.42, "N7": -2.42, "N8": -2.4, "N9": -2.41, "N10": -2.42, "N11": -2.41, "N12": -2.33, "N13": -2.32, "N14": -2.35, "N15": -2.32, "N16": -2.33, "N17": -2.3, "N18": -2.31, "N19": -2.41, "N20": -2.38, "N21": -2.39, "N22": -2.41, "N23": -2.41, "N24": -2.41, "N25": -2.41, "N26": -2.41, "N27": -2.18, "N28": -2.34, "N29": -2.33, "N30": -2.33}, "mean_basin_volumes_Å3": {"Ca": 12.1, "Al": 3.8, "Si": 3.3, "N": 16.7}}, "ground_state": {"method": "r²SCAN", "program": "our DFT code", "energy_above_hull_meV_per_atom": 63, "magnetic_order": "none"}, "run_times": {"this_property": ["Our DFT code, r²SCAN single point with Bader charges (59 atoms, 64 k-points): 72 s on 16 vCPUs (AMD EPYC)."]}}